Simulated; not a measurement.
{"material": "amorphous B₄₅Al₃₂P₂₃ oxide", "nominal_atomic_percent": {"Al": 11.72, "B": 16.48, "O": 63.37, "P": 8.42}, "how_its_cells_were_made": "The learned potential PET-MAD-S 1.6 cooled 6 melts of about 98 atoms (starting temperature 3700 to 4200 K) at 100 to 120 K/ps, with its pressure corrected to DFT's, to 45% of their starting temperature, and then to 300 K in a few ps. VASP, in r²SCAN+rVV10 without spin, then relaxed each glass's atoms and volume at 0 K. Springs kept the hot anions from pairing. So fast a quench leaves more disorder than a real glass has, and the composition may really crystallise or unmix.", "caution": "Some of these results are doubtful; see the notes after them.", "cells": 6, "density": {"method": "The volume that VASP's r²SCAN+rVV10 gave after the learned potential's quench.", "known_error": "It was 4% from the measured density (root mean square) in 45 oxide glasses and dense films.", "g_per_cm3": 2.28}, "thermal_conductivity": {"method": "Calculated by the harmonic theory of Allen and Feldman, in r²SCAN+rVV10 without spin, by our plane-wave PAW DFT code. That relaxed each cell's atoms again at its volume, to 0.003 eV/Å, and found its force constants by perturbation theory, at 500 eV and Γ. They were interpolated to 4×4×4 wavevectors, with the long-ranged forces of the Born charges. A mode's diffusivity sums its couplings to the others by the heat flux, and we gave that sum's delta function a Gaussian's standard deviation of 1.7 to 1.8 meV, which is four spacings of the lower half of the modes. The modes have Bose–Einstein statistics, and the structure is frozen at every temperature. Anharmonicity, the long free paths of sound waves, any electrons' heat and a film's interfaces are left out.", "known_error": "It usually reads low, and it failed its check on films. For about 55 bulk oxide glasses at room temperature, it gave a median 0.8 of the measured value, and 0.65 to 1.1 for eight in ten. About a quarter of those were measured as diffusivities, which we multiplied by our own heat capacities. For 19 oxide and nitride films the median was 0.8 too, but that range was 0.5 to 1.6, and it predicted the changes between one laboratory's films no better than assuming none. In–Zn and In–Ga–Zn oxides read 0.45 to 0.75, and no oxide of Hf or Zr could be checked. Other temperatures are nearly unchecked, and the cold values can be much lower still, as Si₃N₄'s was at 100 K.", "numerical_tests": "In tests on three to fourteen oxide cells each, other k-points, a higher cutoff or HSE06 moved the value at 300 K by under 2%. Twice the atoms moved Al₂O₃'s by 2%, and SiO₂'s by −1 ± 8%. VASP's force constants, with our own sum, agreed within 3% in two cells.", "cautions": ["Some of these results are doubtful; see the notes after them."], "at_300_k_w_per_m_k": 0.708, "its_standard_error_over_the_cells": 0.02, "by_cell_at_300_k_w_per_m_k": {"1": 0.666, "2": 0.788, "3": 0.745, "4": 0.746, "5": 0.672, "6": 0.631}, "thermal_diffusivity_at_300_k_mm2_per_s": 0.39, "by_temperature_w_per_m_k": {"100 K": 0.362, "150 K": 0.49, "200 K": 0.583, "250 K": 0.654, "300 K": 0.708, "400 K": 0.786, "500 K": 0.838, "600 K": 0.874}, "notes_on_the_results": {"cautions": ["In cells 2 and 5, some interpolated modes away from Γ are imaginary, and are left out."]}}, "minimum_thermal_conductivity": {"method": "Cahill and Pohl's formula, for comparison, with the speeds of sound from Voigt's averages of VASP's r²SCAN+rVV10 elastic constants. For those a learned potential proposed how the ions follow a strain.", "known_error": "For about 75 oxides and nitrides, the value at 300 K was a median 1.0 times the measured one, and 0.7 to 1.6 for eight in ten. Such cells' Young's moduli average about a fifth under the measured ones, so the speeds are probably a tenth low.", "longitudinal_and_transverse_speeds_km_per_s": [5.16, 3.05], "at_300_k_w_per_m_k": 1.0, "at_high_temperature_w_per_m_k": 1.1}, "thermodynamics": {"method": "Our harmonic sums over the same r²SCAN+rVV10 modes of our DFT code, at constant volume.", "known_error": "They weren't checked against measurements. They leave out anharmonicity, expansion, the glass transition and the configurational entropy.", "heat_capacity_j_per_g_k": {"100 K": 0.287, "150 K": 0.442, "200 K": 0.578, "250 K": 0.696, "300 K": 0.796, "400 K": 0.953, "500 K": 1.06, "600 K": 1.14}, "vibrational_entropy_at_300_k_j_per_k_and_mole_of_atoms": 13.6, "zero_point_energy_mev_per_atom": 113.0}, "vibrations": {"method": "Our sums over the same harmonic r²SCAN+rVV10 modes and Allen–Feldman diffusivities of our DFT code, with the cells pooled. A participation ratio is 1 where all atoms share a mode's energy equally.", "known_error": "They weren't checked against measurements. In four cells of various glasses, VASP's wavenumbers agreed within about 5 cm⁻¹ (root mean square). So small a cell describes the lowest band poorly, and overstates a localised mode's participation ratio.", "columns": ["per cent of the modes", "their mean diffusivity in mm²/s", "per cent of the conductivity at 300 K", "their mean participation ratio at Γ", "per cent of the infrared intensity at Γ, by the Born charges of every cell"], "by_wavenumber_per_cm": {"0 to 100": [6.3, 0.749, 21.1, 0.42, 0.1], "100 to 200": [11.6, 0.545, 27.4, 0.43, 0.4], "200 to 300": [10.6, 0.419, 18.0, 0.43, 1.5], "300 to 400": [9.6, 0.333, 11.5, 0.39, 2.8], "400 to 500": [9.3, 0.256, 7.5, 0.38, 5.9], "500 to 600": [8.2, 0.247, 5.3, 0.39, 5.0], "600 to 700": [9.6, 0.229, 4.7, 0.31, 5.6], "700 to 800": [6.5, 0.156, 1.8, 0.24, 5.5], "800 to 900": [4.0, 0.116, 0.6, 0.17, 5.0], "900 to 1000": [3.2, 0.086, 0.3, 0.13, 5.4], "1000 to 1100": [4.6, 0.112, 0.4, 0.13, 12.5], "1100 to 1200": [5.8, 0.211, 0.7, 0.17, 18.3], "1200 to 1300": [4.1, 0.255, 0.4, 0.16, 9.9], "1300 to 1400": [2.2, 0.145, 0.1, 0.1, 5.1], "1400 to 1500": [1.9, 0.14, 0.1, 0.06, 7.7], "1500 to 1600": [2.2, 0.188, 0.1, 0.06, 8.2], "1600 to 1700": [0.3, 0.044, 0.0, 0.04, 0.7], "2000 to 2100": [0.1, 0.009, 0.0, 0.02, 0.3]}}, "dielectric_response": {"method": "Perturbation theory in r²SCAN+rVV10 by our DFT code, on a shifted 2×2×2 mesh, with the ions' part from the harmonic modes at Γ. One soft mode can dominate that part in a cell, so these are medians over every cell.", "known_error": "These weren't themselves checked against measurements. In 356 oxide cells both constants were a median 2% above those of a method in VASP, whose static constant erred by about 25% against measured oxides. That one was 1.6 to 1.8 times too high for five of nine films with much La or Zr, and only 0.4 to 0.6 of the four highest measured constants, those of Nb₂O₅, SrTa₂O₆, LaLuO₃ and a bismuth borate.", "electronic_dielectric_constant": 2.25, "static_dielectric_constant": 4.62, "mean_born_charges_e": {"Al": 2.83, "B": 2.23, "O": -1.57, "P": 3.48}}, "notes_on_the_results": {"caution": ["In these cells, as last relaxed in r²SCAN+rVV10 by our DFT code, boron has only two neighbours within 2 Å at 1 of 97 sites. The learned potential's fast quench often leaves such atoms, which a real glass needn't have. In r²SCAN+rVV10, cells with them typically have a harmonic mode at 1,800 to 2,100 cm⁻¹, which cells without them lack."]}, "run_times": ["r²SCAN+rVV10 relaxation, perturbation theory with a field and Allen–Feldman sums in our DFT code, 6 runs (98 to 99 atoms): 337 to 403 s each on 16 vCPUs (AMD EPYC)."]}